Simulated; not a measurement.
{"series": "Loss of a proton from Mn(II) with 1 × catecholate, at a net charge of q", "what_changes": "the net charge q, by protons", "about": "These values are gathered from the members' own records, and the series may have further members that aren't given here. A pair of members is compared in the methods that have both. The methods disagree on it if two put it in opposite orders, each by more than any stated margin, and it's otherwise too close to tell if one is within that margin. Signs are counted likewise. A percentage is null where the mean size is within the margin. Agreement between methods doesn't show that they're right.", "quantities": [{"quantity": "pKa, with 12 outer waters", "methods_and_checks": ["Single points in def2-TZVPD and SMD water, with any CCSD(T) in a local approximation (DLPNO) and near its basis limit, on B3LYP-D4's structures and vibrations of the lowest forms that a learned potential proposed, at 25 °C. Any CCSD(T) has ωB97M-V's outer waters. All methods share their arrangements, which scatter by about 6 kJ/mol a solute, so small differences between members may be chance. Against 183 pKa values of complexes and oxoacids that were measured, or follow from measured constants, ωB97M-V's values with 12 outer waters were 1.6 powers of ten off on average (26% of their mean size), with a mean error of −0.3. The other methods' average misses were: PBE0-D3(BJ) 2.2, r²SCAN-D4 2.6, CCSD(T) 2.1 (on 81). Between like-charged cases that differ only in the ion or the ligand, the 1548 changes were off by 55% of their measured mean size, and 90% of the 1221 of a power of ten or more had the right sign. Within one oxidation state, the 563 changes were off by 80% of their measured mean size, and 85% of the 362 of a power of ten or more had the right sign. The check of ωB97M-V, whose marks were 2 powers of ten, 50% and 85%, was missed. "], "members": [{"member": "q = +1", "note": "[Mn(C₆H₅O₂)(H₂O)₄]⁺ ⇌ [Mn(C₆H₄O₂)(H₂O)₄] + H⁺.", "ωB97M-V": 5.1, "PBE0-D3(BJ)": 3.6, "r²SCAN-D4": 2.8}, {"member": "q = 0", "note": "[Mn(C₆H₄O₂)(H₂O)₄] ⇌ [Mn(C₆H₄O₂)(OH)(H₂O)₃]⁻ + H⁺.", "ωB97M-V": 10.6, "PBE0-D3(BJ)": 9.2, "r²SCAN-D4": 7.7}], "agreement": {"margin": 0.5, "all methods": {"on_each_member's_sign": {"agree": 2, "disagree": 0}, "on_each_pair's_order": {"agree": 1, "disagree": 0}}, "PBE0-D3(BJ) against ωB97M-V": {"on_each_member's_sign": {"agree": 2, "disagree": 0}, "on_each_pair's_order": {"agree": 1, "disagree": 0}, "mean_difference": -1.45, "mean_absolute_difference_as_percent_of_the_mean_size": 18.5, "mean_absolute_difference_in_changes_between_members_as_percent_of_their_mean_size": 1.8}, "r²SCAN-D4 against ωB97M-V": {"on_each_member's_sign": {"agree": 2, "disagree": 0}, "on_each_pair's_order": {"agree": 1, "disagree": 0}, "mean_difference": -2.6, "mean_absolute_difference_as_percent_of_the_mean_size": 33.1, "mean_absolute_difference_in_changes_between_members_as_percent_of_their_mean_size": 10.9}}}, {"quantity": "pKa, with no outer waters", "methods_and_checks": ["Single points in def2-TZVPD and SMD water, with any CCSD(T) in a local approximation (DLPNO) and near its basis limit, on B3LYP-D4's structures and vibrations of the lowest forms that a learned potential proposed, at 25 °C. Each species' form was chosen by ωB97M-V, allowing for outer waters, and so needn't be its lowest without them, or in another method. Against 184 pKa values of complexes and oxoacids that were measured, or follow from measured constants, ωB97M-V's values with no outer waters were 3.7 powers of ten off on average (61% of their mean size), with a mean error of −1.6. The other methods' average misses were: PBE0-D3(BJ) 3.7, r²SCAN-D4 3.6, LC-ωPBE-D3(BJ) 3.8, CCSD(T) 4.3 (on 98). Between like-charged cases that differ only in the ion or the ligand, the 1583 changes were off by 91% of their measured mean size, and 87% of the 1256 of a power of ten or more had the right sign. Within one oxidation state, the 564 changes were off by 118% of their measured mean size, and 85% of the 363 of a power of ten or more had the right sign. The check of ωB97M-V, whose marks were 2 powers of ten, 50% and 85%, was missed. "], "members": [{"member": "q = +1", "note": "[Mn(C₆H₅O₂)(H₂O)₄]⁺ ⇌ [Mn(C₆H₄O₂)(H₂O)₄] + H⁺.", "ωB97M-V": 7.5, "PBE0-D3(BJ)": 9.7, "r²SCAN-D4": 7.8, "LC-ωPBE-D3(BJ)": 10.5}, {"member": "q = 0", "note": "[Mn(C₆H₄O₂)(H₂O)₄] ⇌ [Mn(C₆H₄O₂)(OH)(H₂O)₂]⁻ + H₂O + H⁺.", "ωB97M-V": 11.4, "PBE0-D3(BJ)": 13.5, "r²SCAN-D4": 12.6, "LC-ωPBE-D3(BJ)": 13.4}], "agreement": {"margin": 0.5, "all methods": {"on_each_member's_sign": {"agree": 2, "disagree": 0}, "on_each_pair's_order": {"agree": 1, "disagree": 0}}, "PBE0-D3(BJ) against ωB97M-V": {"on_each_member's_sign": {"agree": 2, "disagree": 0}, "on_each_pair's_order": {"agree": 1, "disagree": 0}, "mean_difference": 2.15, "mean_absolute_difference_as_percent_of_the_mean_size": 22.8, "mean_absolute_difference_in_changes_between_members_as_percent_of_their_mean_size": 2.6}, "r²SCAN-D4 against ωB97M-V": {"on_each_member's_sign": {"agree": 2, "disagree": 0}, "on_each_pair's_order": {"agree": 1, "disagree": 0}, "mean_difference": 0.75, "mean_absolute_difference_as_percent_of_the_mean_size": 7.9, "mean_absolute_difference_in_changes_between_members_as_percent_of_their_mean_size": 23.1}, "LC-ωPBE-D3(BJ) against ωB97M-V": {"on_each_member's_sign": {"agree": 2, "disagree": 0}, "on_each_pair's_order": {"agree": 1, "disagree": 0}, "mean_difference": 2.5, "mean_absolute_difference_as_percent_of_the_mean_size": 26.5, "mean_absolute_difference_in_changes_between_members_as_percent_of_their_mean_size": 25.6}}}]}